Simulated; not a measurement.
{"formula": "CaRh3Sn2", "space_group": "P6/mmm", "property": "orbital make-up of the electronic states", "method": {"name": "r²SCAN, with Löwdin's projections of the states", "program": "our DFT code", "known_error": "In our tests on 61 crystals, our DFT code and VASP agreed within 0.05 eV on a centre and 1 point on a share nine times in ten, but another choice of orbitals often changes a share by 10 to 60% of itself, and typically moves a centre by 0.1 eV, or by 0.3 for an early metal's d and 0.7 for a metal's p."}, "notes": ["Our DFT code projects the states on free atoms' orbitals, made orthogonal by Löwdin's method, and our own script averages over energy, so counts and shares are approximate.", "A shell's centre is the mean energy of the middle 80% of its filled states, over all its element's atoms, and its marks are the means around their 10% and 90% points. Its count includes its share of the bonds, so a formally empty shell has one too.", "Energies are from the Fermi level, and states are counted down to −12 eV, or −17 for Sn 5s and Sn 5p. A shell may have gaps between its marks, so its centre is a mean and needn't be a level. Weight in a distant band can pull a mark far out, and the centre too.", "Densities of states are of both spins, and are converged to about 5%, except beside narrow peaks and in dips. Those at the Fermi level are averaged over about 0.1 eV, so beside a steep edge they take in its tail.", "The rest of the states lies in shells that aren't named, such as most elements' outer s, or in no orbital, as between the atoms. Most metals' empty p shells aren't projected on, so their neighbours' counts and shares take in part of that weight.", "The empty d shell of Ca is projected on for the shares, and not for the counts.", "The d shell of Ca is wide enough to take in part of the neighbours' states, so its weight at the Fermi level can be too high.", "These states are calculated without spin–orbit coupling, which would split Sn 5p."], "structure": {"cell": {"a": 5.829, "c": 4.025}, "sites": [["Ca", "1a", 0, 0, 0], ["Rh", "3g", 0.5, 0, 0.5], ["Sn", "2c", "1/3", "2/3", 0]], "relaxed_in": "r²SCAN", "starting_structure": "a calculated one from the Open Quantum Materials Database"}, "values": {"filled_shells": {"Rh 4d": {"electrons_per_atom": 8.6, "centre_eV": -2.12, "lower_mark_eV": -4.2, "upper_mark_eV": -0.7}, "Sn 5s": {"electrons_per_atom": 1.4, "centre_eV": -8.1, "lower_mark_eV": -9.6, "upper_mark_eV": -3.6}, "Sn 5p": {"electrons_per_atom": 2.7, "centre_eV": -3.47, "lower_mark_eV": -5.8, "upper_mark_eV": -0.8}}, "states_at_the_fermi_level_per_eV_per_atom": 0.41, "mean_states_per_eV_per_atom_in_ranges_from_the_fermi_level": {"−1.5 to 0 eV": 1.18, "−0.3 to 0 eV": 0.46, "0 to 0.3 eV": 0.42, "0 to 1.5 eV": 0.41}, "shares_at_the_fermi_level_percent": {"Rh 4d": 60, "Sn 5p": 24, "Ca 3d": 5, "Sn 5s": 3, "the rest": 8}, "states_at_the_fermi_level_per_eV_per_atom_of_its_element": {"Ca 3d": 0.11, "Rh 4d": 0.49, "Sn 5s": 0.033, "Sn 5p": 0.29}}, "ground_state": {"method": "r²SCAN", "program": "our DFT code", "energy_above_hull_meV_per_atom": 30, "magnetic_order": "none"}, "notes_on_the_results": {"notes": ["Within 1.5 eV of the Fermi level the density of states, per eV and atom and averaged over about 0.1 eV, is highest (1.98) at −1.20 eV. It stays above half of that from −1.78 to −0.58 eV, which reaches beyond those 1.5 eV. Within 1.5 eV of the Fermi level it is lowest (0.17) at +0.65 eV.", "The remaining notes are on the crystal's structure and ground state.", "The crystal lies 30 meV per atom above another structure of this formula, one from Alexandria in space group P6mm."]}, "run_times": {"this_property": ["Our DFT code, r²SCAN single point with density of states, 2 runs (6 atoms, 441 k-points, 2,704-point k-mesh for the density of states): 22 to 25 s each on 4 vCPUs (AMD EPYC).", "Of these, the runs added for the analysis of the shells (methods run: r²SCAN) used 88 vCPU-seconds.", "Of these, the runs added for the analysis of the Fermi level (methods run: r²SCAN) used 1.7 vCPU-minutes.", "A calculation may also rest on runs that weren't added for it."]}}